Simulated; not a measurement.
{"formula": "CaBi2IrO8", "space_group": "Cmmm", "property": "Bader charges", "method": {"name": "r²SCAN, with Bader's analysis of the density", "program": "our DFT code", "known_error": "In our tests on over 100 crystals, our DFT code's and VASP's mean charges of an element differed by 0.01 e in the median, and by about 0.3 e at most, in perchlorates, where our DFT code's match a calculation with all the electrons."}, "notes": ["Sites are numbered by element in the order of the structure's list, and are given only where an element's atoms differ by 0.05 e or more.", "A Bader charge is not an oxidation state: in a salt it's usually smaller, and in an alloy it also counts how the atoms share the space.", "Our own script averages the atoms' charges, and gives any maximum of the density on a bond between two like atoms of a non-metal or metalloid to those atoms.", "Electrons between the atoms, as in an electride, count as an atom's unless the density has a maximum there.", "The values leave out spin–orbit coupling.", "The remaining notes are on the crystal's structure and ground state.", "Without a U, r²SCAN can turn an insulating oxide or halide with moments into a metal.", "The magnetic orders were compared without spin–orbit coupling, which is strong on Ir, and can change which is lowest.", "r²SCAN can give a metal moments that are too large, or that the real one lacks, and can choose the wrong order."], "structure": {"cell": {"a": 6.872, "b": 7.02, "c": 6.799}, "sites": [["Ca", "2a", 0, 0, 0], ["Bi", "4l", 0, 0.5, 0.2518], ["Ir", "2d", 0, 0, 0.5], ["O", "4i", 0, 0.3179, 0], ["O", "4j", 0, 0.2759, 0.5], ["O", "8o", 0.1878, 0, 0.2841]], "relaxed_in": "r²SCAN", "starting_structure": "a calculated one from the Alexandria database"}, "values": {"mean_charges_e": {"Ca": 1.62, "Bi": 2.35, "Ir": 2.18, "O": -1.06}, "charges_of_unlike_sites_e": {"O1": -1.18, "O2": -0.99, "O3": -1.04}, "mean_basin_volumes_Å3": {"Ca": 11.5, "Bi": 14.8, "Ir": 11.2, "O": 14.0}}, "ground_state": {"method": "r²SCAN", "program": "our DFT code", "energy_above_hull_meV_per_atom": 82, "magnetic_order": "antiferromagnetic"}, "notes_on_the_results": {"notes": ["The remaining notes are on the crystal's structure and ground state.", "The crystal's relaxation began in space group P2/m with 12 atoms in the primitive cell, and ended within 0.03 Å of the higher symmetry of space group Cmmm."]}, "run_times": {"this_property": ["Our DFT code, r²SCAN single point with Bader charges (24 atoms, 250 k-points, spin-polarised): 89 s on 16 vCPUs (AMD EPYC)."]}}